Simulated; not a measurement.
{"material": "amorphous Sb₂₀Te₆₆Se₁₄", "family": "selector and phase-change alloys", "design": {"base": "Te", "second": "Sb", "second_percent": 20, "third": "Se", "third_percent": 14, "fourth": null, "fourth_percent": 0}, "nominal_atomic_percent": {"Sb": 20.0, "Se": 14.0, "Te": 66.0}, "method": "One cell of this glass, which learned potentials quenched from the melt and DFT then relaxed. One cell's values scatter about the glass's. The melts were cooled under a load, which was chosen to bring six trial glasses near their measured densities. So fast a quench leaves more disorder than a real glass has, and the composition may really crystallise or unmix. VASP then calculated the cells in r²SCAN+rVV10 at one k-point, without spin. A cell counts as relaxed if no force is over 0.15 eV/Å. A learned potential proposes how the ions follow a strain or a field, and directions in which it slides are pinned. That can leave one cell's modulus a fifth too high. The moduli are Voigt's averages, an upper bound. Neighbours are counted within 0.4 Å of the sum of their covalent radii but not across four-membered rings, and their means are over the atoms. The mean bond length averages each kind of bond's median. The formation energy is from the elements' crystals and molecules, whose runs had their own cutoff and k-meshes, with no correction. The electrons' responses are plain r²SCAN's. The spectrum is of independent electrons on a finer mesh, with the empty bands raised by HSE06's shift. Tauc's line is fitted where α is 100,000 to 400,000 per cm. The index is at 1550 nm, from that spectrum alone. The index leaves out the defects' absorption, below the Tauc gap or under 0.25 eV in r²SCAN. A nearly gapless cell's index can be a fifth from the others'.", "check_against_measurements": {"summary": "Against measurements on chalcogenide films and glasses, this method's mean error, and its root-mean-square error in a change, were: density 3% low and 4% (32 cases, and 1 with no value); Young's modulus 14% low and 20% (32 cases); index 7% high and 11% (18 cases); dielectric constant κ 4% high and 24% (8 cases, and 2 with no value); Tauc gap 22% low and 29% (27 cases). Over amorphous materials of all sorts, they were 1% high and 2% for 50 bond lengths, and 1% high and 13% for 53 coordination numbers. Between like materials the Tauc gap did no better than predicting no change. There were too few cases to judge dielectric constant κ. No formation energy or thermal conductivity was compared.", "properties": {"density": {"bar": "met", "least_change_taken_as_resolved": "10%"}, "Young's modulus": {"bar": "missed, with an error in a change of 20%, against a bar of 13% and 44% for predicting no change", "least_change_taken_as_resolved": "22%"}, "refractive index": {"bar": "missed, with an error in a change of 11%, against a bar of 3.5% and 22% for predicting no change", "least_change_taken_as_resolved": "13%"}, "mean bond length": {"bar": "missed, with an error in a change of 2.7% among films, against a bar of 2% and 22% for predicting no change", "least_change_taken_as_resolved": "4%"}, "mean coordination number": {"bar": "missed, with an error in a change of 13% (15% among films), against a bar of 10% and 69% for predicting no change", "least_change_taken_as_resolved": "17%"}}, "failed": {"Tauc gap, between like materials": "an error in a change of 29%, against a bar of 9% and 24% for predicting no change"}}, "atoms_in_the_cell": {"Sb": 20, "Se": 14, "Te": 66}, "density_g_per_cm3": 5.693, "mean_coordination": 2.52, "mean_bond_length_angstrom": 2.817, "formation_energy_ev_per_atom": 0.032, "failures": ["It gave no elastic constants. They came out unstable, which this method's noise can cause."], "structure_from_the_learned_potential": {"cubic_cell_side_angstrom": 14.88, "positions_angstrom": {"Sb": [[0.284, 3.35, 5.09], [6.795, 13.87, 0.606], [14.834, 9.02, 1.496], [2.024, 7.491, 13.424], [2.727, 3.428, 8.664], [9.384, 2.441, 1.567], [7.439, 5.079, 3.228], [4.236, 11.01, 14.32], [0.149, 3.677, 11.911], [5.584, 8.291, 1.97], [6.66, 3.664, 7.593], [3.967, 4.134, 5.376], [10.854, 12.251, 10.273], [11.841, 0.933, 12.362], [7.412, 11.947, 8.364], [8.539, 0.434, 10.318], [14.496, 11.421, 12.362], [1.376, 13.69, 4.076], [9.288, 7.016, 0.104], [4.577, 7.775, 10.565]], "Se": [[14.008, 5.197, 3.633], [5.557, 11.612, 1.757], [2.408, 3.303, 3.462], [7.855, 4.377, 0.667], [3.773, 1.882, 6.813], [2.901, 11.908, 5.44], [0.98, 0.431, 6.127], [6.592, 9.374, 10.804], [4.958, 5.798, 2.262], [1.81, 5.051, 6.76], [7.696, 5.69, 6.224], [2.783, 8.678, 0.861], [6.242, 11.125, 6.083], [4.948, 5.136, 8.773]], "Te": [[2.69, 3.658, 0.046], [10.311, 12.674, 7.395], [0.843, 10.203, 4.568], [11.891, 6.876, 9.737], [10.188, 14.864, 3.993], [7.556, 13.952, 4.09], [10.307, 9.082, 11.618], [9.036, 3.585, 9.154], [1.826, 12.238, 0.379], [6.296, 2.597, 13.013], [12.027, 8.734, 2.414], [12.2, 5.809, 7.212], [5.0, 6.318, 13.006], [3.077, 3.101, 12.235], [11.684, 0.031, 9.656], [2.927, 0.152, 10.511], [12.043, 10.627, 6.354], [8.222, 12.664, 11.382], [8.352, 11.26, 4.615], [3.394, 8.676, 7.332], [9.981, 8.792, 6.16], [11.813, 3.116, 0.275], [2.745, 9.721, 11.739], [1.639, 5.895, 10.602], [7.94, 10.965, 0.502], [0.586, 0.979, 1.896], [11.755, 5.98, 1.314], [4.001, 7.435, 4.857], [6.577, 2.231, 3.886], [5.273, 13.457, 13.14], [5.846, 1.456, 10.457], [10.502, 9.622, 14.318], [12.07, 3.537, 11.102], [0.644, 8.876, 7.148], [0.248, 13.88, 10.568], [8.46, 9.014, 8.601], [13.409, 8.336, 4.8], [14.576, 0.919, 13.0], [8.427, 0.993, 13.799], [8.426, 7.886, 2.719], [10.491, 12.434, 2.279], [3.437, 13.536, 8.135], [4.837, 11.492, 9.567], [4.916, 1.144, 1.804], [14.69, 7.916, 9.988], [13.192, 12.226, 2.598], [7.403, 14.87, 7.743], [6.516, 8.021, 6.381], [8.967, 5.987, 10.581], [13.584, 14.147, 0.562], [13.353, 14.735, 5.804], [13.44, 10.736, 9.785], [1.076, 6.563, 2.524], [14.092, 8.506, 13.643], [10.197, 4.612, 12.854], [14.715, 2.306, 8.991], [2.578, 14.875, 14.803], [6.49, 8.508, 14.079], [10.377, 4.221, 3.817], [4.116, 14.021, 3.789], [9.505, 2.381, 5.738], [0.837, 12.05, 8.499], [12.055, 12.573, 13.204], [12.611, 3.054, 7.276], [0.217, 4.877, 14.609], [13.044, 1.581, 3.641]]}}, "structure_relaxed_by_dft": {"cubic_cell_side_angstrom": 15.167, "positions_angstrom": {"Sb": [[0.499, 3.635, 5.256], [6.697, 13.953, 0.721], [15.024, 9.218, 1.308], [2.17, 7.386, 13.645], [3.204, 3.752, 8.574], [9.595, 2.268, 1.726], [7.441, 5.015, 3.241], [4.131, 10.798, 14.813], [15.095, 3.847, 11.872], [5.851, 8.245, 2.042], [7.053, 4.304, 7.25], [4.249, 3.917, 5.046], [10.926, 12.695, 10.436], [11.986, 0.922, 12.556], [7.482, 12.551, 8.984], [8.475, 1.044, 10.539], [14.606, 11.538, 12.382], [1.153, 13.602, 4.169], [9.629, 6.943, 0.189], [4.884, 8.152, 10.835]], "Se": [[14.493, 5.721, 4.133], [5.534, 11.639, 1.873], [2.341, 3.264, 3.395], [8.2, 4.306, 0.845], [4.053, 2.015, 6.816], [2.769, 11.951, 5.496], [0.761, 0.192, 6.093], [6.718, 9.927, 11.287], [5.127, 5.761, 2.148], [2.086, 5.246, 6.705], [8.176, 6.453, 6.197], [3.007, 8.604, 0.85], [6.153, 11.69, 6.785], [5.277, 5.502, 8.646]], "Te": [[2.463, 3.633, 14.991], [10.124, 13.218, 7.456], [1.955, 9.39, 4.302], [12.704, 6.99, 10.049], [10.281, 14.724, 4.021], [7.603, 13.98, 4.025], [10.859, 8.842, 12.034], [9.155, 3.859, 9.046], [1.697, 12.145, 0.451], [6.308, 2.852, 13.625], [12.393, 8.759, 2.34], [12.967, 6.151, 7.396], [5.182, 6.464, 13.142], [2.803, 3.245, 12.281], [11.766, 0.13, 9.837], [2.698, 0.045, 10.597], [12.11, 11.53, 6.502], [8.499, 13.465, 11.862], [7.803, 11.343, 4.859], [3.177, 9.327, 7.906], [10.907, 9.04, 6.653], [11.917, 3.104, 0.356], [2.786, 9.74, 12.113], [1.813, 6.113, 10.776], [7.915, 11.059, 0.709], [0.254, 0.912, 2.028], [12.008, 5.843, 1.444], [4.279, 8.205, 5.594], [6.245, 2.178, 3.654], [5.186, 13.526, 13.421], [5.813, 1.808, 11.081], [10.644, 9.622, 14.737], [11.993, 3.489, 11.253], [0.618, 8.598, 6.905], [0.159, 13.953, 10.59], [9.141, 9.323, 8.822], [13.681, 9.356, 4.764], [14.769, 1.014, 12.976], [8.24, 0.962, 14.283], [8.659, 7.719, 2.792], [10.734, 12.173, 2.34], [3.445, 13.751, 8.358], [4.926, 11.815, 10.086], [4.63, 0.838, 1.713], [0.156, 8.204, 9.91], [13.456, 12.421, 2.422], [7.161, 0.097, 8.205], [7.08, 8.701, 6.925], [9.393, 6.438, 10.828], [13.779, 14.412, 0.455], [13.401, 0.274, 5.772], [13.567, 11.038, 9.766], [1.167, 6.882, 2.761], [14.471, 8.473, 13.839], [10.114, 4.699, 12.91], [0.174, 2.505, 9.155], [2.788, 14.471, 14.486], [6.61, 8.661, 14.448], [10.52, 3.821, 4.208], [3.882, 13.954, 3.736], [9.933, 1.769, 5.976], [0.958, 12.112, 8.599], [12.175, 12.71, 13.196], [13.163, 3.402, 7.663], [0.029, 4.888, 14.911], [13.268, 1.943, 3.448]]}}, "run_times": ["melt and quench on a learned NEP in LAMMPS, and an anneal on PET-MAD-S 1.6, 6 runs (100 atoms): 613 to 881 s each on 4 vCPUs (Intel Xeon).", "r²SCAN+rVV10 relaxation in VASP, 6 runs (100 atoms): 856 to 3,739 s each on 16 vCPUs (AMD EPYC, Intel Xeon).", "a step, with no result, 4 runs: 125 to 168 s each on 16 vCPUs (AMD EPYC).", "r²SCAN+rVV10 elastic constants in VASP, 5 runs (100 atoms): 1,291 to 3,092 s each on 16 vCPUs (AMD EPYC, Intel Xeon).", "HSE06 levels in VASP, 4 runs (100 atoms): 202 to 276 s each on 16 vCPUs (AMD EPYC, Intel Xeon).", "r²SCAN optical spectrum in VASP, 4 runs (100 atoms): 560 to 897 s each on 16 vCPUs (AMD EPYC).", "r²SCAN+rVV10 elastic constants in VASP, with no result: 2,534 s on 16 vCPUs (AMD EPYC)."]}